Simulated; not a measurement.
{"material": "amorphous SiO₂/largely crystalline HfO₂ with an oxide layer of 50% Ge and 50% Mo", "family": "dipole layers between amorphous silica and largely crystalline hafnia", "design": {"dopant": "Mo", "codopant": "Ge", "share": 50}, "added_cations_1e14_per_cm2": {"Ge": 3.63, "Mo": 3.63}, "method": "Learned potentials made this structure. NEP89 quenched the two films, and PET-MAD relaxed them, and then, with every mass set to 25 u, melted the middle of the stack at 5000 K, held it at 3200 K for 4.5 ps, cooled it to 1400 K in 9 ps and then to 100 K, and relaxed it. r²SCAN at 500 eV (PAW, Γ point, dipole correction) then relaxed it for up to 12 steps, towards 0.12 eV/Å. Atoms tagged 0 stayed where the potentials put them, and those tagged 2 moved as one body. The undoped stacks' and crystalline oxides' values were calculated beforehand in the DFT code, with the same PAW files. A threshold shift is the vacuum step of a blank, which is the same stack with a layer of HfO₂, less this stack's.", "check_against_measurements": "This method missed its check: for six elements, differences between mean shifts were 0.32 V off, where 0.25 was allowed and predicting no change gives 0.44. That supports a large change's direction, and not its size. The other quantities are unchecked. No measured shift was compared for Ge. No measured shift was compared for Mo.", "limits": "There is no silicon channel, gate metal or fixed charge, and the layer was put at the interface by hand. The potentials have no explicit long-range electrostatics. PET-MAD's energies favour large dipoles more than r²SCAN's do, so it probably exaggerates differences between layers. The slab's free faces can set its gap. The melt's height is fixed by an assumed volume for each oxide, which the added thickness mostly repeats.", "note": "This is one small glass. Its step scatters from glass to glass by 0.6 to 1.2 V, depending on the layer, so only the mean of many is a prediction. A state's shares are as the DFT code divides it among the atoms, and another division would give other shares.", "zero_of_the_shifts": "The blank only adds HfO₂ to HfO₂, which should shift nothing, yet its vacuum step lies 0.26 ± 0.05 V from that of the stack with no layer, for an unknown cause. So the zero of these shifts is unsure by about that much, and those from the blank were mostly more negative than the measured ones.", "threshold_shift_of_all_cells_V": {"mean": -0.362, "standard_error": 0.067, "cells": 127, "mean_from_the_stack_with_no_layer": -0.097}, "r2SCAN": {"vacuum_step_hafnia_less_silica_eV": -1.567, "slab_gap_eV": 2.476, "highest_filled_state_shares": {"O": 0.95, "Si": 0.0, "Hf": 0.05, "Mo": 0.0, "Ge": 0.0}, "lowest_empty_state_shares": {"O": 0.38, "Si": 0.01, "Hf": 0.0, "Mo": 0.6, "Ge": 0.01}, "threshold_shift_V": 0.396, "largest_force_left_eV_per_angstrom": 0.948, "dopants": {"Ge": {"effective_coordination_number": 4.47, "oxygen_bond_angstrom": 1.78, "share_of_its_oxygens_on_Si": 0.24, "share_of_its_oxygens_on_Hf": 0.59}, "Mo": {"effective_coordination_number": 4.08, "oxygen_bond_angstrom": 1.793, "share_of_its_oxygens_on_Si": 0.12, "share_of_its_oxygens_on_Hf": 0.47}}, "Si_O_Si_bridges": 43, "oxygens_on_one_Si": 10, "O_O_bonds": 0}, "structure_from_the_learned_potentials": {"cell_angstrom": [10.5, 10.5, 30.0], "elements": "O O O O O Si Si O O O O O O O Si O O Si O O O Si Si Si Si O O Si O O O Si O Si O O O O O O O Si O O O Si O Si O O Si Si O O Si O Si O O Si Si O O O Si O Si O O Si O Si Hf Hf Hf Hf Hf O O O O Hf O O Hf O Hf Hf Hf O O O O Hf O Hf O O O O O O O O O O O O O O O Hf Hf O Hf O Hf O O O Hf O Hf O O O O Hf O Hf O Hf Hf Hf O O O O O O O O O Hf O O O O O O O O O Mo O O O O Mo O Ge Mo O Ge Mo O Ge O O O O Ge", "tags": "1110111100111110000111101000101100000110110110000100000100101100011000012121212121222121221112221112222122112112122122121111221111112122122122111111111111111111111111111111", "positions_angstrom": [[3.421, 8.546, 12.776], [2.196, 7.7, 10.467], [2.187, 4.6, 10.063], [6.349, 4.383, 5.779], [6.927, 8.963, 9.272], [3.203, 7.357, 11.689], [1.846, 4.658, 11.658], [4.68, 7.283, 11.038], [3.03, 7.819, 6.132], [0.044, 4.913, 8.51], [10.348, 0.276, 9.999], [7.966, 3.947, 12.002], [5.081, 6.513, 16.083], [5.783, 5.098, 11.49], [4.398, 9.739, 13.286], [4.617, 9.996, 6.3], [5.6, 1.878, 5.786], [1.66, 4.864, 8.566], [2.139, 3.711, 7.534], [2.503, 6.027, 12.274], [7.358, 7.371, 11.345], [6.392, 3.61, 11.687], [2.466, 8.87, 9.403], [7.954, 4.515, 6.044], [6.061, 6.502, 10.801], [3.749, 8.804, 8.481], [10.024, 2.492, 7.465], [2.183, 3.877, 5.913], [6.23, 2.825, 10.238], [4.959, 3.397, 7.859], [9.865, 10.029, 12.89], [9.427, 3.481, 11.49], [3.728, 3.622, 5.483], [8.817, 10.15, 6.18], [9.662, 0.844, 5.448], [1.021, 2.878, 5.318], [1.15, 9.013, 8.478], [5.578, 2.952, 12.917], [6.371, 6.384, 9.214], [2.187, 6.271, 7.971], [0.209, 4.469, 11.795], [3.09, 0.965, 11.084], [5.723, 0.973, 8.258], [9.414, 8.408, 9.874], [2.817, 10.114, 10.321], [6.803, 7.678, 8.331], [1.872, 5.429, 5.504], [10.202, 9.527, 8.962], [5.679, 7.827, 7.162], [4.022, 0.646, 12.434], [5.149, 3.364, 6.231], [10.038, 2.383, 5.838], [9.385, 9.998, 7.681], [8.171, 4.303, 7.659], [5.798, 0.552, 6.676], [3.842, 1.948, 10.015], [9.48, 3.697, 8.407], [8.848, 3.365, 5.298], [1.638, 1.34, 11.7], [4.233, 8.568, 6.967], [7.939, 8.643, 10.5], [9.255, 3.192, 9.901], [7.244, 10.468, 6.297], [8.555, 5.945, 5.527], [9.135, 7.288, 6.246], [2.675, 3.53, 12.462], [5.184, 2.297, 9.095], [8.223, 7.359, 7.605], [0.26, 7.228, 6.424], [1.817, 6.752, 6.46], [8.934, 8.699, 5.445], [3.4, 0.556, 15.762], [1.019, 1.382, 24.266], [0.163, 4.946, 20.61], [3.613, 3.132, 23.181], [9.156, 4.443, 17.11], [8.861, 6.632, 23.158], [6.543, 9.763, 20.204], [2.497, 4.88, 22.886], [3.123, 3.29, 17.889], [7.742, 4.883, 22.873], [5.593, 1.144, 20.607], [4.984, 3.136, 24.655], [7.426, 10.126, 24.691], [6.278, 1.38, 24.277], [9.249, 10.09, 21.062], [3.614, 6.634, 23.178], [3.784, 2.799, 13.861], [8.859, 10.132, 23.157], [2.17, 3.129, 24.702], [1.308, 6.161, 14.712], [4.991, 1.517, 18.776], [3.877, 6.578, 21.024], [6.278, 4.882, 24.275], [10.228, 3.131, 24.633], [1.023, 4.879, 24.268], [10.035, 0.722, 18.911], [8.454, 3.15, 15.638], [7.738, 0.403, 17.219], [5.023, 1.388, 22.696], [5.024, 8.382, 22.694], [7.427, 6.632, 24.689], [2.169, 6.632, 24.695], [4.064, 10.16, 20.914], [7.743, 8.381, 22.87], [10.27, 1.385, 22.676], [6.301, 3.129, 20.957], [9.097, 3.376, 20.97], [10.271, 8.386, 22.678], [6.508, 6.686, 20.891], [1.356, 9.95, 20.836], [6.28, 8.379, 24.273], [8.022, 6.609, 19.399], [7.426, 3.133, 24.691], [1.022, 8.383, 24.266], [1.214, 6.71, 20.803], [3.612, 10.135, 23.178], [4.982, 10.135, 24.65], [2.158, 1.413, 19.51], [2.168, 10.132, 24.699], [2.639, 6.71, 19.258], [9.188, 6.625, 21.072], [8.342, 10.256, 19.11], [4.525, 5.535, 18.784], [10.229, 6.633, 24.632], [4.983, 6.633, 24.654], [3.814, 3.35, 20.846], [5.26, 8.278, 20.543], [3.372, 4.285, 15.144], [5.341, 4.948, 20.644], [2.543, 1.47, 14.737], [2.685, 9.965, 19.109], [8.86, 3.132, 23.158], [0.351, 1.167, 20.626], [2.495, 1.384, 22.883], [10.271, 4.88, 22.68], [8.594, 2.964, 18.212], [2.498, 8.385, 22.885], [5.021, 4.886, 22.695], [3.946, 8.354, 19.041], [10.227, 10.138, 24.632], [7.742, 1.381, 22.88], [1.82, 4.816, 19.34], [0.058, 8.382, 20.549], [9.656, 5.39, 18.872], [7.026, 4.756, 19.35], [6.018, 9.555, 13.204], [1.08, 3.105, 20.832], [8.256, 8.308, 14.072], [2.441, 6.364, 17.183], [0.558, 4.248, 16.497], [2.878, 0.008, 17.166], [4.071, 9.887, 14.855], [1.986, 5.218, 15.917], [4.664, 1.686, 15.964], [9.617, 2.059, 12.219], [9.061, 8.335, 19.057], [10.2, 0.976, 15.959], [8.583, 1.385, 15.963], [6.33, 7.362, 18.463], [2.521, 3.166, 19.62], [7.946, 9.739, 13.282], [7.84, 9.958, 11.416], [0.016, 0.672, 11.702], [5.84, 5.838, 17.406], [5.766, 3.941, 17.069], [4.665, 2.62, 17.458], [7.85, 0.705, 14.41], [1.413, 8.371, 18.911], [7.506, 1.411, 19.907], [7.738, 5.859, 17.037], [7.786, 3.153, 19.822]]}, "structure_after_r2SCAN": {"cell_angstrom": [10.5, 10.5, 30.0], "elements": "O O O O O Si Si O O O O O O O Si O O Si O O O Si Si Si Si O O Si O O O Si O Si O O O O O O O Si O O O Si O Si O O Si Si O O Si O Si O O Si Si O O O Si O Si O O Si O Si Hf Hf Hf Hf Hf O O O O Hf O O Hf O Hf Hf Hf O O O O Hf O Hf O O O O O O O O O O O O O O O Hf Hf O Hf O Hf O O O Hf O Hf O O O O Hf O Hf O Hf Hf Hf O O O O O O O O O Hf O O O O O O O O O Mo O O O O Mo O Ge Mo O Ge Mo O Ge O O O O Ge", "tags": "1110111100111110000111101000101100000110110110000100000100101100011000012121212121222121221112221112222122112112122122121111221111112122122122111111111111111111111111111111", "positions_angstrom": [[3.767, 8.537, 12.989], [2.288, 8.283, 10.715], [2.206, 4.667, 10.062], [6.349, 4.383, 5.779], [6.927, 8.962, 9.286], [3.281, 7.562, 11.776], [1.869, 4.826, 11.645], [4.655, 7.276, 10.98], [3.03, 7.819, 6.132], [0.044, 4.913, 8.51], [10.405, 0.293, 9.99], [8.06, 3.984, 12.0], [5.836, 6.86, 16.015], [5.84, 5.113, 11.482], [4.636, 9.884, 13.284], [4.617, 9.996, 6.3], [5.6, 1.878, 5.786], [1.66, 4.864, 8.566], [2.139, 3.711, 7.534], [2.414, 6.263, 12.202], [7.337, 7.402, 11.352], [6.512, 3.641, 11.602], [2.487, 9.14, 9.37], [7.954, 4.515, 6.044], [6.06, 6.528, 10.789], [3.749, 8.804, 8.481], [10.024, 2.492, 7.465], [2.183, 3.877, 5.913], [6.426, 2.879, 10.144], [4.959, 3.397, 7.859], [10.039, 10.105, 12.842], [9.521, 3.536, 11.481], [3.728, 3.622, 5.483], [8.817, 10.15, 6.18], [9.662, 0.844, 5.448], [1.021, 2.878, 5.318], [1.15, 9.013, 8.478], [5.693, 2.961, 12.82], [6.383, 6.382, 9.211], [2.187, 6.271, 7.971], [0.247, 4.581, 11.788], [3.227, 1.076, 10.988], [5.723, 0.973, 8.258], [9.414, 8.419, 9.879], [2.766, 10.639, 9.787], [6.803, 7.678, 8.331], [1.872, 5.429, 5.504], [10.202, 9.527, 8.962], [5.679, 7.827, 7.162], [4.243, 0.459, 12.114], [5.149, 3.364, 6.231], [10.038, 2.383, 5.838], [9.385, 9.998, 7.681], [8.171, 4.303, 7.659], [5.798, 0.552, 6.676], [4.011, 2.215, 10.121], [9.48, 3.697, 8.407], [8.848, 3.365, 5.298], [1.831, 1.347, 11.792], [4.233, 8.568, 6.967], [7.946, 8.672, 10.521], [9.32, 3.192, 9.909], [7.244, 10.468, 6.297], [8.555, 5.945, 5.527], [9.135, 7.288, 6.246], [2.75, 3.784, 12.498], [5.281, 2.348, 9.088], [8.223, 7.359, 7.605], [0.26, 7.228, 6.424], [1.817, 6.752, 6.46], [8.934, 8.699, 5.445], [3.918, 1.109, 15.75], [1.935, 2.104, 24.301], [1.01, 5.66, 20.583], [4.529, 3.854, 23.216], [10.012, 4.88, 17.026], [9.777, 7.354, 23.193], [7.429, 10.438, 20.198], [3.413, 5.602, 22.92], [3.926, 3.88, 17.911], [8.658, 5.604, 22.908], [6.457, 1.846, 20.614], [5.9, 3.858, 24.689], [8.342, 10.848, 24.726], [7.194, 2.102, 24.312], [10.159, 10.809, 21.099], [4.53, 7.355, 23.213], [4.052, 3.404, 13.861], [9.775, 10.853, 23.192], [3.086, 3.851, 24.737], [2.043, 7.22, 14.805], [5.727, 1.952, 18.771], [4.779, 7.293, 21.055], [7.194, 5.603, 24.309], [11.144, 3.853, 24.668], [1.939, 5.601, 24.303], [10.976, 1.392, 18.948], [9.602, 3.298, 15.67], [8.682, 0.939, 17.224], [5.939, 2.11, 22.731], [5.94, 9.104, 22.729], [8.343, 7.354, 24.724], [3.085, 7.354, 24.73], [4.964, 10.862, 21.015], [8.659, 9.103, 22.905], [11.186, 2.107, 22.711], [7.14, 3.833, 20.934], [9.946, 4.118, 21.03], [11.187, 9.108, 22.713], [7.372, 7.455, 20.76], [2.273, 10.634, 20.888], [7.196, 9.101, 24.308], [8.936, 7.308, 19.391], [8.342, 3.855, 24.726], [1.938, 9.105, 24.3], [2.101, 7.39, 20.817], [4.528, 10.857, 23.212], [5.898, 10.857, 24.684], [3.083, 2.095, 19.636], [3.084, 10.854, 24.733], [3.566, 7.4, 19.273], [10.078, 7.316, 21.088], [9.264, 10.97, 19.154], [5.432, 6.189, 18.785], [11.145, 7.355, 24.667], [5.899, 7.355, 24.689], [4.686, 4.08, 20.857], [6.107, 9.044, 20.654], [3.952, 5.072, 14.927], [6.22, 5.67, 20.62], [2.988, 2.069, 14.827], [3.585, 10.663, 19.15], [9.776, 3.854, 23.193], [1.266, 1.854, 20.676], [3.411, 2.106, 22.918], [11.187, 5.602, 22.715], [9.549, 3.6, 18.353], [3.414, 9.107, 22.92], [5.937, 5.608, 22.73], [4.896, 9.07, 19.07], [11.143, 10.859, 24.666], [8.658, 2.103, 22.914], [2.695, 5.527, 19.334], [0.975, 9.075, 20.576], [10.476, 6.066, 18.789], [7.917, 5.458, 19.334], [6.264, 9.7, 13.337], [1.928, 3.823, 20.821], [8.509, 8.424, 14.087], [3.363, 7.114, 17.201], [1.421, 5.052, 16.378], [3.493, 0.628, 17.206], [4.314, 10.369, 14.788], [2.761, 6.136, 15.86], [5.217, 2.186, 15.923], [9.805, 2.131, 12.217], [9.957, 9.048, 19.098], [10.863, 0.811, 15.457], [9.383, 1.533, 15.684], [7.42, 7.818, 18.073], [3.385, 3.872, 19.642], [8.164, 9.857, 13.319], [7.938, 9.982, 11.443], [0.189, 0.741, 11.658], [6.748, 6.28, 17.293], [6.583, 4.311, 17.155], [5.396, 3.079, 17.448], [8.177, 0.892, 14.409], [2.336, 9.057, 18.966], [8.357, 2.1, 19.95], [8.501, 6.009, 16.573], [8.657, 3.858, 19.861]]}, "run_times": ["melt and quench of 2 cells with the learned potential PET-MAD, 64 runs (172 atoms): 2,213 to 8,244 s each on 4 vCPUs (AMD EPYC, Intel Xeon).", "r²SCAN relaxation, 128 runs (172 atoms): 115 to 1,035 s each on 16 vCPUs (AMD EPYC, Intel Xeon).", "HSE06 single point, 4 runs (172 atoms): 483 to 725 s each on 16 vCPUs (AMD EPYC, Intel Xeon)."]}